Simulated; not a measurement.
{"formula": "C12H6MnN2O4", "space_group": "C2/c", "property": "relaxed structure and formation energy", "method": {"name": "r²SCAN+rVV10", "program": "dft", "known_error": "On molecular and organic crystals with hydrogen in our tests, none with a Hubbard U, it put 14 formation energies 0.1 eV per atom below their measured enthalpies, and made volumes 5% too small, on average. Its competing phases and elements may have used one too. Put on one zero, their energies agreed within 0.13 meV per atom in nine of ten, but about one magnetic run in fifty ended in another state."}, "notes": ["The hull is built from a list of measured and predicted phases of these elements, in the same method. Most of those were relaxed by a learned potential and then loosely by DFT, which in a few left the potential's cell as it was.", "In our tests the cohesive energies of 22 transition metals missed by 0.4 eV per atom on average, and a compound carries its elements' errors in proportion.", "The formation energy leaves out zero-point energy, which matters with so much hydrogen.", "An organic compound can lie far above the hull and still keep, since its bonds change only over high barriers.", "The groups are judged by their atoms' distances, and leave out bonds to metals.", "A label such as C1 counts that element's sites, in the structure's order.", "The formation energy is relative to antiferromagnetic δ-Mn (lower in r²SCAN+rVV10 than its usual form), graphite, O₂ molecules, N₂ molecules and H₂ molecules.", "Our list of phases has no other structure of this formula, so none was compared.", "Without a U, the gap in r²SCAN+rVV10 of a compound with moments on an open d shell can be several times too narrow.", "r²SCAN+rVV10 can choose the wrong magnetic order, or give one to a crystal that really has none."], "structure": {"cell": {"a": 12.084, "b": 14.621, "c": 8.944, "beta": 132.87}, "sites": [["Mn", "4e", 0, 0.034, 0.25], ["C", "8f", 0.0604, 0.244, 0.249], ["C", "8f", 0.133, 0.3247, 0.2762], ["C", "8f", 0.1787, 0.0886, 0.7007], ["C", "8f", 0.2022, 0.1626, 0.209], ["C", "8f", 0.2274, 0.2587, 0.7782], ["C", "8f", 0.2405, 0.324, 0.2621], ["O", "8f", 0.1413, 0.0748, 0.7994], ["O", "8f", 0.1569, 0.0347, 0.5727], ["N", "8f", 0.0988, 0.163, 0.2233], ["H", "8f", 0.1104, 0.3882, 0.3131], ["H", "8f", 0.1462, 0.2621, 0.794], ["H", "8f", 0.2261, 0.0964, 0.1823]], "relaxed_in": "r²SCAN+rVV10", "before_relaxation": {"source": "a measured one from the Crystallography Open Database", "space_group": "C2/c", "cell": {"a": 12.174, "b": 14.632, "c": 9.008, "beta": 131.21}, "sites": [["Mn", "4e", 0, 0.0321, 0.25], ["C", "8f", 0.0606, 0.2441, 0.2495], ["C", "8f", 0.1333, 0.3242, 0.2782], ["C", "8f", 0.1764, 0.0891, 0.6931], ["C", "8f", 0.2024, 0.1634, 0.2103], ["C", "8f", 0.227, 0.2584, 0.7737], ["C", "8f", 0.2411, 0.3236, 0.2667], ["O", "8f", 0.1372, 0.0758, 0.7883], ["O", "8f", 0.1561, 0.0366, 0.5672], ["N", "8f", 0.0982, 0.1632, 0.2232], ["H", "8f", 0.1095, 0.3784, 0.3051], ["H", "8f", 0.1591, 0.2609, 0.7898], ["H", "8f", 0.228, 0.1081, 0.1895]]}}, "values": {"formation_energy_eV_per_atom": -0.364, "energy_above_hull_meV_per_atom": 219, "cohesive_energy_eV_per_atom": 5.6, "band_gap_eV": 1.26, "gap_is_direct": false, "least_direct_gap_eV": 1.31, "density_g_per_cm3": 1.7, "volume_Å3_per_atom": 11.58, "magnetic_order": "antiferromagnetic", "kind_of_order_is_decided_in_this_method": true, "net_moment_μB_per_formula_unit": 0.0, "covalent_groups_of_non_metals_per_formula_unit": {"C12H6N2O4": 1}, "dimensions_of_bonding": 3, "is_polar": false, "nearest_neighbours_Å": {"C–H": 1.08, "C–O": 1.25, "C–N": 1.34, "C–C": 1.39, "Mn–O": 2.12}, "neighbours": {"Mn": "4 O (2 at 2.12 and 2 at 2.15 Å) and 2 N at 2.33 Å [MnO₄N₂ octahedron, angles 72 to 103°]", "C1": "1 N at 1.35 Å and 2 C at 1.39 and 1.47 Å", "C2 and C5": "1 H at 1.08 Å and 2 C at 1.39 Å (C–C–C 119 to 120°)", "C3": "2 O at 1.25 and 1.26 Å (126° apart) and 1 C at 1.50 Å", "C4": "1 H at 1.08 Å, 1 N at 1.34 Å and 1 C at 1.39 Å (N–C–C 123°)", "C6": "3 C (2 at 1.39 and 1 at 1.50 Å)", "O1 and O2": "1 C at 1.25 to 1.26 Å and 1 Mn at 2.12 to 2.15 Å (C–O–Mn 126 to 133°)", "N": "2 C at 1.34 and 1.35 Å (118° apart) and 1 Mn at 2.33 Å", "H1, H2 and H3": "1 C at 1.08 Å"}, "lowest_mixture_of_other_formulas": [{"formula": "NH4CH2O2N", "space_group": "Ibam", "share_of_atoms": 0.44, "formation_energy_eV_per_atom": -0.731, "structure_is_from": "the Materials Project"}, {"formula": "C", "share_of_atoms": 0.424}, {"formula": "MnCO3", "space_group": "R-3c", "share_of_atoms": 0.08, "formation_energy_eV_per_atom": -1.782, "structure_is_from": "the Materials Project"}, {"formula": "Mn3O4", "space_group": "I4_1/amd", "share_of_atoms": 0.056, "formation_energy_eV_per_atom": -2.125}], "energy_above_that_mixture_meV_per_atom": 219}, "measured": ["Measured at 343 K: a = 12.174 Å, b = 14.632 Å, c = 9.008 Å and β = 131.21° (Tynan et al., Chemical communications (Cambridge, England), 2004; COD 7102544). The relaxed volume is 4.1% smaller. In the measured cell, the relaxed fractional coordinates put every atom but H within 0.08 Å of its measured place, and every H within 0.19 Å. A measured place of H is often rough, above all where it was found with X-rays, which hardly see H and put it too near the atom that it is bonded to."], "notes_on_the_results": {"notes": ["DFT reaches this structure both by itself and after a learned potential has taken the relaxation's first steps. No distortion of lower symmetry was looked for, except any that an order of spins or orbitals brings, so the crystal may be unstable against one.", "The band gap is indirect, from the zone-boundary point k = (0, 0, 0.5) to the zone-boundary point k = (0, 1, 0). The least direct gap lies at Γ. Here k is in the reciprocal axes of the conventional cell."]}, "run_times": {"relaxation_and_ground_state": ["The learned potential PET-OMat, first guess at the structure, which DFT may not use (50 atoms): 22 s on 4 vCPUs (AMD EPYC).", "r²SCAN+rVV10 single point, 15 runs (spin-polarised): from 9 s (50 atoms, 24 k-points, light settings) to 51 s (50 atoms, 75 k-points) on 16 vCPUs, summing to 5.4 min.", "r²SCAN+rVV10 relaxation, 3 runs (50 atoms, spin-polarised): from 20 s (16 k-points, 2 steps) to 37 s (16 k-points, 10 steps) on 16 vCPUs (AMD EPYC), summing to 80 s.", "r²SCAN+rVV10 single point with band energies, 2 runs (50 atoms, 75 k-points, spin-polarised): 77 s (bands at 43 k-points) and 98 s (bands at 73 k-points) on 16 vCPUs (AMD EPYC).", "Together these used 2.6 vCPU-hours."]}}